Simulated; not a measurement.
{"title": "Y in place of Al, by its depth in H-covered AlN(0001)-2×2 with N adatoms", "sort": "surface segregation", "process": "epitaxy on AlN from the vapour, or its doping, pretreatment or contamination", "equation": "Y (deep) + Al (shallow) → Y (shallow) + Al (deep)", "surface": "H-covered AlN(0001)-2×2 with N adatoms: the face that ends in Al, with one adatom over a hollow and one rest atom in each 2×2 unit. Each dangling bond bears H.", "series": [{"series": "surface segregation, as the dopant changes (its sublattice: cation sites; crystal: AlN; face: (0001)-2×2 with N adatoms; cover: H)", "what_changes": "the dopant", "here": "Y"}, {"series": "surface segregation, as the crystal changes (dopant: Y; its sublattice: cation sites; face: (0001)-2×2 with N adatoms; cover: H)", "what_changes": "the crystal", "here": "AlN"}, {"series": "surface segregation, as the face changes (dopant: Y; its sublattice: cation sites; crystal: AlN; cover: H)", "what_changes": "the face", "here": "(0001)-2×2 with N adatoms"}], "method": {"slab": "The slab has 10 atomic layers, and was built at the bulk's r²SCAN+rVV10 lattice constants. Its lowest two layers are held, as is the underside's ending of H on three dangling bonds in four and BF₃ on the fourth. The top's reconstruction and cover were chosen, and weren't tested against others. The dopant was relaxed from the lattice's sites. No other form, such as an interstitial, was searched for. For this record DFT relaxed all but the 45 held atoms of the slab's 150 (Al₅₉YB₃N₆₃H₁₅F₉), in a periodic cell of 10.75 by 10.75 Å at 120° (1.00 nm²) that is 27.5 Å high. Any DFT that went into making the slab beforehand, as for its lattice constants, was done in our DFT code, another plane-wave PAW code.", "dft": "Plane-wave PAW DFT in VASP 6.6.1, with a cutoff of 500 eV, a 2×2 mesh of k-points shifted from Γ by 0.5 and 0.5 of a step, Gaussian smearing of 0.02 eV and a dipole correction. The PAW datasets are VASP's Al, B_GW, F_GW_new, H_GW, N_GW_new and Y_sv, whose projectors are applied in real space on slabs. Structures were converged on r²SCAN+rVV10's own forces, to 0.03 eV/Å unless a doubt says otherwise, by our optimiser, in which a learned potential only chooses the next point. Each energy is then a single point from a fresh start, with its total moment held at a whole number. Where a closed shell on a slab had orbitals that polarise easily, or a narrow gap, a start with opposed moments was tried too, and a triplet if that won, if the gap was narrow or, in r²SCAN+rVV10, if one atom had filled and empty levels close together. A molecule with a small gap was tried at other total moments. Other methods began from r²SCAN+rVV10's moments, and on a slab kept an open shell's total. The lowest state is given, and that search can miss a lower one. The values in HSE06-D3(BJ), rev-vdW-DF2 and RPBE are such single points on r²SCAN+rVV10's structures, and not those methods' own minima or saddles. RPBE has no dispersion term, so can put a state that dispersion binds, as it does a large adsorbed molecule, far too high. The values on a finer k-mesh are single points on the same structures. Short launches in RPBE start each run, seed its spins, and print the charges of r²SCAN+rVV10's orbitals, which they then hold still. Their energies and forces, of which VASP can warn, aren't used.", "search": "Each slab was relaxed by DFT from the built lattice, with no search for rebuilt forms, so a lower form may exist."}, "known_errors": ["This sort of step missed our check against measurements. Against 6 measured segregation enthalpies on Si(001) and Ge(001), r²SCAN+rVV10 was off by 0.29 eV on average (53% of their mean size), and too low in 4. On the same structures the error was 0.30 eV (53%) in HSE06-D3(BJ), 0.26 eV (47%) in rev-vdW-DF2, 0.28 eV (51%) in RPBE. Of 9 differences over 0.3 eV between those cases, r²SCAN+rVV10 had the right sign in 8, and was off by 0.39 eV (72%) on average. The references are all one laboratory's, from growth that may not have reached equilibrium, and no compound was checked. These checks, and any counts of repeated searches, are from calculations in our DFT code, another code. On our DFT code's structures for 81 cases, VASP's barriers and energies differed from that code's by a mean 0.016 eV in r²SCAN+rVV10 (1.4% of their mean size), by 0.009 eV or less in HSE06-D3(BJ) and RPBE (under 1%), and by 0.031 eV in rev-vdW-DF2 (3%). In the 38 quickest of 64 cases that were repeated whole, r²SCAN+rVV10's values differed by a median 0.013 eV (1%). But three of those searches ended with another path or site, and had values up to fourfold, or 1.5 eV, apart.", "In our DFT code, a finer k-mesh moved barriers and reaction energies by under 0.01 eV on average (under 1%), and by 0.17 eV at most.", "Segregation energies can depend more on the k-mesh than that average, where the dopant gives a carrier. A dopant can also give its carrier to the surface's own states, and its energy then needn't have levelled off by the deep reference's layer. Those tests were in our DFT code.", "Energies are electronic ones, extrapolated to no smearing, with no zero-point, thermal or entropy terms and no spin–orbit coupling. They hold for this slab and coverage, and the slab's size wasn't varied for this case."], "values": [{"quantity": "segregation energy to the top atomic layer (a covered site)", "definition": "The neutral slab's energy with the Y atom there, less that with it in the fifth atomic layer, so it's negative where the shallower site is favoured. There is one Y atom to 100 Å² of the face, so neither state is the dilute bulk's. Where a layer has several such sites, the lowest counts. In a covered site the Y atom starts bonded to that site's H.", "eV": {"r²SCAN+rVV10": -0.12, "HSE06-D3(BJ)": 0.0, "rev-vdW-DF2": -0.1, "RPBE": -0.19, "r²SCAN+rVV10 on a finer k-mesh": -0.12}, "agreement": "The slab's 3 methods with dispersion span 0.12 eV, or 100% of r²SCAN+rVV10's value. RPBE, without dispersion, has the same sign as r²SCAN+rVV10."}, {"quantity": "segregation energy to the top atomic layer (a site that bears an adatom)", "definition": "As for the value before, at this site.", "eV": {"r²SCAN+rVV10": -2.31, "HSE06-D3(BJ)": -2.2, "rev-vdW-DF2": -2.09, "RPBE": -2.13, "r²SCAN+rVV10 on a finer k-mesh": -2.31}, "agreement": "The slab's 3 methods with dispersion agree on the sign, and span 0.22 eV, or 10% of r²SCAN+rVV10's value. RPBE, without dispersion, has the same sign as r²SCAN+rVV10."}, {"quantity": "segregation energy to the third atomic layer", "definition": "As for the value before, at this site.", "eV": {"r²SCAN+rVV10": -1.85, "HSE06-D3(BJ)": -1.72, "rev-vdW-DF2": -1.76, "RPBE": -1.85, "r²SCAN+rVV10 on a finer k-mesh": -1.85}, "agreement": "The slab's 3 methods with dispersion agree on the sign, and span 0.13 eV, or 7% of r²SCAN+rVV10's value. RPBE, without dispersion, has the same sign as r²SCAN+rVV10."}], "notes": ["HSE06-D3(BJ)'s exact exchange is on VASP's coarser grid (PRECFOCK = Fast). "], "states": {"about": "All of these are r²SCAN+rVV10's, unless a key names another method. An atom's number is its place in the cell, and a bonded neighbour is any atom within about 1.3 times the sum of the covalent radii, which at a saddle can be a mere contact. A slab's gap and edges are those of the whole thin slab at its k-points, surface states and underside included, so they aren't the material's own. Those points omit Γ, so they can overstate even the slab's gap, and serve only to compare states. The dipole is the whole cell's, and is positive where its positive end is on top. Bader's charges are from VASP's smooth valence density, in basins that critic2 found, and in tests lay up to 0.23 e from those of our DFT code (about 6% of Si's, and 10% of H's). ", "each": [{"state": "Y in the top atomic layer (a covered site)", "formula": "Al₅₉YB₃N₆₃H₁₅F₉", "forms_relaxed_by_dft": 1, "bonded_neighbours_Å": {"Y3": "H150 2.08, N15 2.19, N17 2.19, N13 2.19"}, "bader_charges_e": {"Y3": 1.98}, "gap_eV": {"r²SCAN+rVV10": 2.97, "HSE06-D3(BJ)": 3.68}, "band_edges_from_the_vacuum_eV": {"r²SCAN+rVV10": {"highest_filled": -5.67, "lowest_empty": -2.7}, "HSE06-D3(BJ)": {"highest_filled": -6.14, "lowest_empty": -2.46}}, "dipole_e_Å": 0.68, "positions_Å": "Y3 0.90 1.55 19.01; N13 1.84 -0.08 17.89; N15 -0.98 1.55 17.89; N17 1.84 3.18 17.89; H150 0.84 1.61 21.08"}, {"state": "Y in the top atomic layer (a site that bears an adatom)", "formula": "Al₅₉YB₃N₆₃H₁₅F₉", "forms_relaxed_by_dft": 1, "bonded_neighbours_Å": {"Y6": "N17 2.24, N20 2.25, N143 2.30, N16 2.35"}, "bader_charges_e": {"Y6": 2.08}, "gap_eV": {"r²SCAN+rVV10": 3.59, "HSE06-D3(BJ)": 4.39}, "band_edges_from_the_vacuum_eV": {"r²SCAN+rVV10": {"highest_filled": -5.26, "lowest_empty": -1.67}, "HSE06-D3(BJ)": {"highest_filled": -5.83, "lowest_empty": -1.44}}, "dipole_e_Å": 1.21, "positions_Å": "Y6 3.53 3.19 19.25; N16 4.60 1.34 18.27; N17 1.72 3.17 17.93; N20 4.46 4.75 17.93; N143 2.45 5.07 19.99"}, {"state": "Y in the third atomic layer", "formula": "Al₅₉YB₃N₆₃H₁₅F₉", "forms_relaxed_by_dft": 2, "bonded_neighbours_Å": {"Y28": "N42 2.21, N37 2.21, N40 2.21, N16 2.42"}, "bader_charges_e": {"Y28": 2.01}, "gap_eV": {"r²SCAN+rVV10": 4.38, "HSE06-D3(BJ)": 5.11}, "band_edges_from_the_vacuum_eV": {"r²SCAN+rVV10": {"highest_filled": -6.29, "lowest_empty": -1.91}, "HSE06-D3(BJ)": {"highest_filled": -6.79, "lowest_empty": -1.68}}, "dipole_e_Å": 1.08, "positions_Å": "N16 4.48 1.55 18.91; Y28 4.48 1.55 16.49; N37 3.51 -0.12 15.41; N40 6.41 1.55 15.41; N42 3.52 3.22 15.42"}, {"state": "Y in the fifth atomic layer", "formula": "Al₅₉YB₃N₆₃H₁₅F₉", "forms_relaxed_by_dft": 2, "bonded_neighbours_Å": {"Y54": "N64 2.16, N68 2.17, N65 2.17, N42 2.19"}, "bader_charges_e": {"Y54": 1.96}, "gap_eV": {"r²SCAN+rVV10": 4.29, "HSE06-D3(BJ)": 5.02}, "band_edges_from_the_vacuum_eV": {"r²SCAN+rVV10": {"highest_filled": -6.29, "lowest_empty": -2.0}, "HSE06-D3(BJ)": {"highest_filled": -6.78, "lowest_empty": -1.76}}, "dipole_e_Å": 1.01, "positions_Å": "N42 3.59 3.09 15.84; Y54 3.60 3.08 13.65; N64 4.61 1.33 12.89; N65 1.56 3.11 12.91; N68 4.59 4.86 12.91"}]}, "run_times": ["r²SCAN+rVV10 relaxation in VASP, with the learned potential PET-MAD choosing the steps, 6 runs (150 atoms): 848 to 1,815 s each on 32 vCPUs (AMD EPYC).", "r²SCAN+rVV10 single point in VASP, after a rough start in RPBE, 10 runs (150 atoms): 380 to 1,508 s each on 32 vCPUs (AMD EPYC, Intel Xeon).", "rev-vdW-DF2 single point in VASP, after a rough start in RPBE, 4 runs (150 atoms): 175 to 404 s each on 32 vCPUs (AMD EPYC, Intel Xeon).", "RPBE single point in VASP, after a rough start in RPBE, 4 runs (150 atoms): 188 to 338 s each on 32 vCPUs (AMD EPYC, Intel Xeon).", "HSE06-D3(BJ) single point in VASP, after a rough start in RPBE, 4 runs (150 atoms): 3,500 to 5,277 s each on 32 vCPUs (AMD EPYC, Intel Xeon)."]}